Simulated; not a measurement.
{"formula": "HoHSe", "space_group": "P-6m2", "property": "dielectric response", "method": {"name": "r²SCAN perturbation theory, at 0 K", "program": "our DFT code", "known_error": "In our tests against measurements, in r²SCAN, electronic permittivities of main-group and closed-shell compounds were typically 4% too high (65 crystals), and static ones under 20 were 4% off (85, mostly measured at room temperature), but no tested crystal had 4f in the core without being an oxide."}, "notes": ["The indices and the reflectance, at normal incidence, hold well below the gap and above the vibrations, and the polarisability is by Clausius and Mossotti's relation. A single permittivity is a mean over directions, and the single index and the reflectance follow from the mean electronic permittivity. The principal indices are listed lowest first, and the birefringence is their spread.", "Tensors have x along a and y in the plane of a and b, and a Born tensor is that of the atom at its site's listed position, with a row for each direction of the field.", "The listed frequencies are harmonic, at Γ and transverse, with each degenerate set given once. Stability away from Γ wasn't calculated.", "The static permittivity is for a cell that keeps its shape, so it leaves out any part from a piezoelectric strain.", "The remaining notes are on the crystal's structure and ground state.", "Ho is calculated as trivalent, with its 4f electrons held in the core, so their moment and levels are left out. Its PAW file is pslibrary's, regenerated with an added f projector that was set by agreement with VASP.", "The gap in r²SCAN is usually too narrow, but the 4f levels that are left out, above all Pr's and Tb's, can really lie inside a wide gap, and make the real one narrower still."], "caution": "Some of these results are doubtful; see the notes after them.", "structure": {"cell": {"a": 3.803, "c": 3.885}, "sites": [["Ho", "1a", 0, 0, 0], ["H", "1c", "1/3", "2/3", 0], ["Se", "1f", "2/3", "1/3", 0.5]], "relaxed_in": "r²SCAN", "starting_structure": "a calculated one from the Materials Project"}, "values": {"static_permittivity": 13.5, "electronic_permittivity": 7.87, "ionic_permittivity": 5.66, "refractive_index": 2.8, "principal_refractive_indices": [2.802, 2.802, 2.81], "birefringence": 0.007, "reflectance_below_the_gap": 0.225, "electronic_polarisability_Å3_per_formula_unit": 8.09, "static_permittivity_tensor": [[13.0, 0, 0], [0, 13.0, 0], [0, 0, 14.6]], "electronic_permittivity_tensor": [[7.85, 0, 0], [0, 7.85, 0], [0, 0, 7.89]], "born_charges_e": [{"site": "Ho", "mean": 3.31, "tensor": [[3.28, 0, 0], [0, 3.28, 0], [0, 0, 3.38]]}, {"site": "H", "mean": -1.17, "tensor": [[-1.43, 0, 0], [0, -1.43, 0], [0, 0, -0.66]]}, {"site": "Se", "mean": -2.14, "tensor": [[-1.85, 0, 0], [0, -1.85, 0], [0, 0, -2.72]]}], "infrared_active_frequencies_cm-1": [166, 177, 794, 1105], "permittivity_that_each_adds": [2.3, 2.01, 0.22, 1.12], "other_optical_frequencies_cm-1": [], "highest_polar_longitudinal_frequency_cm-1": 1219}, "ground_state": {"method": "r²SCAN", "program": "our DFT code", "energy_above_hull_meV_per_atom": 0, "magnetic_order_without_4f_moments": "none"}, "notes_on_the_results": {"notes": ["The k-mesh may be coarse for the vibrations. It wasn't refined further, since a small error in their forces would change the static permittivity by under 4%.", "Of the 5.66 that the ions add to the mean permittivity, 2.30 comes from the vibration at 166 cm⁻¹ (kinetic energy 68% Se and 32% Ho), 2.01 from that at 177 cm⁻¹ (67% Se and 33% Ho) and 1.12 from that at 1105 cm⁻¹ (100% H). The polar vibrations' mean frequency, weighted by what each adds and taken over inverse squares, is 195 cm⁻¹.", "The lowest optical vibration's kinetic energy is 68% Se and 32% Ho, and the highest one's 100% H.", "The remaining notes are on the crystal's structure and ground state.", "Learned potentials relaxed some other structures of this formula and put them higher, and DFT didn't calculate them, so one may still be lower."]}, "run_times": {"this_property": ["Our DFT code, r²SCAN DFPT Γ-point phonons, permittivity and Born charges with their ground state (3 atoms, 7×7×7 k-mesh, 8×8×8 k-mesh for the field's response in a reduced basis, 2,352-point k-mesh for the sum of the electric susceptibility): 70 s on 4 vCPUs (AMD EPYC)."]}}